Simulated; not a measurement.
{"formula": "C9H5FN2O3", "space_group": "P2_1/c", "property": "electric field gradients and quadrupole couplings", "method": {"name": "r²SCAN+rVV10", "program": "dft", "known_error": "In our tests on 74 crystals, 83 quadrupole couplings of various elements lay typically 10% from the measured ones, and within 25% four times in five, though small ones can be far off."}, "notes": ["The gradients are for atoms at rest. Vzz is the tensor's principal value of largest size. A coupling is the size of eQVzz/h, for the isotope's tabulated quadrupole moment Q (Stone, IAEA, INDC(NDS)-0833, 2021). A site's number counts its element's sites in the structure's order.", "Our tests had no ²H, and no ¹⁴N in a molecule. Where water or a CH₃, NH₃ or NH₄ group turns, a measured coupling is an average, and can be far smaller.", "The remaining notes are on the crystal's structure and ground state.", "In a crystal of molecules, the gap in r²SCAN+rVV10 was typically 35 to 45% narrower than by G₀W₀ in our tests."], "caution": "Some of these results are doubtful; see the notes after them.", "structure": {"cell": {"a": 10.436, "b": 6.908, "c": 11.93, "beta": 110.02}, "sites": [["C", "4e", 0.0436, 0.2094, 0.4095], ["C", "4e", 0.0669, 0.0517, 0.3468], ["C", "4e", 0.1218, 0.2277, 0.5283], ["C", "4e", 0.1656, 0.5854, 0.9033], ["C", "4e", 0.2208, 0.0931, 0.5881], ["C", "4e", 0.241, 0.566, 0.0238], ["C", "4e", 0.2889, 0.1082, 0.7173], ["C", "4e", 0.3572, 0.2356, 0.2921], ["C", "4e", 0.3947, 0.1952, 0.9059], ["H", "4e", -0.0368, 0.1873, 0.8693], ["H", "4e", 0.0052, 0.0357, 0.2537], ["H", "4e", 0.1838, 0.7076, 0.854], ["H", "4e", 0.3153, 0.6749, 0.0696], ["H", "4e", 0.4493, 0.2419, 0.4919], ["O", "4e", 0.354, 0.0139, 0.9028], ["O", "4e", 0.373, 0.0203, 0.1535], ["O", "4e", 0.4514, 0.5622, 0.8406], ["N", "4e", 0.286, 0.5424, 0.2831], ["N", "4e", 0.3953, 0.0526, 0.2597], ["F", "4e", 0.0968, 0.1244, 0.0913]], "relaxed_in": "r²SCAN+rVV10", "starting_structure": "a measured one from the Crystallography Open Database"}, "values": {"sites": {"C1": {"Vzz_1e21_V_per_m2": 2.34, "asymmetry": 0.27}, "C2": {"Vzz_1e21_V_per_m2": 3.25, "asymmetry": 0.1}, "C3": {"Vzz_1e21_V_per_m2": -4.32, "asymmetry": 0.86}, "C4": {"Vzz_1e21_V_per_m2": 2.83, "asymmetry": 0.1}, "C5": {"Vzz_1e21_V_per_m2": -1.53, "asymmetry": 0.46}, "C6": {"Vzz_1e21_V_per_m2": 3.05, "asymmetry": 0.31}, "C7": {"Vzz_1e21_V_per_m2": 2.36, "asymmetry": 0.4}, "C8": {"Vzz_1e21_V_per_m2": 2.37, "asymmetry": 0.17}, "C9": {"Vzz_1e21_V_per_m2": -3.95, "asymmetry": 0.23}, "H1": {"Vzz_1e21_V_per_m2": 2.92, "asymmetry": 0.06, "isotope": "2H", "quadrupole_coupling_size_MHz": 0.202, "highest_NQR_line_MHz": 0.154}, "H2": {"Vzz_1e21_V_per_m2": 2.89, "asymmetry": 0.07, "isotope": "2H", "quadrupole_coupling_size_MHz": 0.199, "highest_NQR_line_MHz": 0.153}, "H3": {"Vzz_1e21_V_per_m2": 2.8, "asymmetry": 0.08, "isotope": "2H", "quadrupole_coupling_size_MHz": 0.193, "highest_NQR_line_MHz": 0.149}, "H4": {"Vzz_1e21_V_per_m2": 2.83, "asymmetry": 0.07, "isotope": "2H", "quadrupole_coupling_size_MHz": 0.195, "highest_NQR_line_MHz": 0.15}, "H5": {"Vzz_1e21_V_per_m2": 2.77, "asymmetry": 0.06, "isotope": "2H", "quadrupole_coupling_size_MHz": 0.191, "highest_NQR_line_MHz": 0.146}, "O1": {"Vzz_1e21_V_per_m2": 16.0, "asymmetry": 0.13, "isotope": "17O", "quadrupole_coupling_size_MHz": 9.89, "highest_NQR_line_MHz": 2.96}, "O2": {"Vzz_1e21_V_per_m2": -22.2, "asymmetry": 0.69, "isotope": "17O", "quadrupole_coupling_size_MHz": 13.7, "highest_NQR_line_MHz": 3.83}, "O3": {"Vzz_1e21_V_per_m2": -21.9, "asymmetry": 0.75, "isotope": "17O", "quadrupole_coupling_size_MHz": 13.6, "highest_NQR_line_MHz": 3.74}, "N1": {"Vzz_1e21_V_per_m2": 12.2, "asymmetry": 0.71, "Vzz_axis": "towards a neighbouring O", "isotope": "14N", "quadrupole_coupling_size_MHz": 6.01, "highest_NQR_line_MHz": 5.57}, "N2": {"Vzz_1e21_V_per_m2": -1.64, "asymmetry": 0.39, "Vzz_axis": "at 61° to its shortest bond (to O)", "isotope": "14N", "quadrupole_coupling_size_MHz": 0.812, "highest_NQR_line_MHz": 0.689}, "F": {"Vzz_1e21_V_per_m2": 27.4, "asymmetry": 0.17}}}, "ground_state": {"method": "r²SCAN+rVV10", "program": "dft", "energy_above_hull_meV_per_atom": 523, "magnetic_order": "none"}, "notes_on_the_results": {"notes": ["By Löwdin's projections, N1's p orbital along the axis of Vzz holds 0.83 electrons, and the two across it 1.38 each on average; N2's p orbital along the axis of Vzz holds 1.12 electrons, and the two across it 1.07 each on average. These counts move charge from anions to cations, so they compare only between sites with like neighbours, and to about 0.03 electron. In our tests such counts followed large changes of a gradient, but not always those of about 10%.", "Where the asymmetry is near 1, Vzz's sign and axis say little.", "The remaining notes are on the crystal's structure and ground state.", "Its volume ends 6% smaller and its cell's a ends 6% shorter than in the measured structure from which it began. The calculation leaves out thermal and zero-point expansion."]}, "run_times": {"this_property": ["r²SCAN+rVV10 single point with electric field gradients (80 atoms, 48 k-points): 47 s on 16 vCPUs (Intel Xeon).", "r²SCAN+rVV10 single point (80 atoms, 48 k-points): 68 s on 16 vCPUs (Intel Xeon).", "Together these used 31 vCPU-minutes."]}}